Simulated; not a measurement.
{"material": "amorphous Ge₄₅Te₅₅", "family": "selector and phase-change alloys", "design": {"base": "Te", "second": "Ge", "second_percent": 45, "third": null, "third_percent": 0, "fourth": null, "fourth_percent": 0}, "nominal_atomic_percent": {"Ge": 45.0, "Te": 55.0}, "method": "One cell of this glass, which learned potentials quenched from the melt and DFT then relaxed. One cell's values scatter about the glass's. The melts were cooled under a load, which was chosen to bring six trial glasses near their measured densities. So fast a quench leaves more disorder than a real glass has, and the composition may really crystallise or unmix. VASP then calculated the cells in r²SCAN+rVV10 at one k-point, without spin. A learned potential proposes how the ions follow a strain or a field, and directions in which it slides are pinned. That can leave one cell's modulus a fifth too high. The moduli are Voigt's averages, an upper bound. Neighbours are counted within 0.4 Å of the sum of their covalent radii but not across four-membered rings, and their means are over the atoms. The mean bond length averages each kind of bond's median. The formation energy is from the elements' crystals and molecules, with no correction. The electrons' responses are plain r²SCAN's. The spectrum is of independent electrons on a finer mesh, with the empty bands raised by HSE06's shift. Tauc's line is fitted where α is 100,000 to 400,000 per cm. The index is at 1550 nm, from that spectrum alone. The index leaves out the defects' absorption, below the Tauc gap or under 0.25 eV in r²SCAN. A nearly gapless cell's index can be a fifth from the others'.", "check_against_measurements": {"summary": "Against measurements on chalcogenide films and glasses, this method's mean error, and its root-mean-square error in a change, were: density 3% low and 4% (32 cases, and 1 with no value); Young's modulus 14% low and 20% (32 cases); index 7% high and 11% (18 cases); dielectric constant κ 4% high and 24% (8 cases, and 2 with no value); Tauc gap 22% low and 29% (27 cases). Over amorphous materials of all sorts, they were 1% high and 2% for 50 bond lengths, and 1% high and 13% for 53 coordination numbers. Between like materials the Tauc gap did no better than predicting no change. There were too few cases to judge dielectric constant κ. No formation energy or thermal conductivity was compared.", "properties": {"density": {"bar": "met", "least_change_taken_as_resolved": "10%"}, "Young's modulus": {"bar": "missed, with an error in a change of 20%, against a bar of 13% and 44% for predicting no change", "least_change_taken_as_resolved": "22%"}, "refractive index": {"bar": "missed, with an error in a change of 11%, against a bar of 3.5% and 22% for predicting no change", "least_change_taken_as_resolved": "13%"}, "mean bond length": {"bar": "missed, with an error in a change of 2.7% among films, against a bar of 2% and 22% for predicting no change", "least_change_taken_as_resolved": "4%"}, "mean coordination number": {"bar": "missed, with an error in a change of 13% (15% among films), against a bar of 10% and 69% for predicting no change", "least_change_taken_as_resolved": "17%"}}, "failed": {"Tauc gap, between like materials": "an error in a change of 29%, against a bar of 9% and 24% for predicting no change"}}, "atoms_in_the_cell": {"Ge": 45, "Te": 55}, "density_g_per_cm3": 5.537, "youngs_modulus_gpa": 29.341, "mean_coordination": 2.96, "mean_bond_length_angstrom": 2.719, "formation_energy_ev_per_atom": 0.055, "refractive_index": 4.976, "bulk_modulus_gpa": 22.765, "shear_modulus_gpa": 11.415, "hse06_gap_between_levels_at_gamma_ev": 0.312, "failures": ["It gave no response to a field. Its gap in r²SCAN is under 0.25 eV, which is too narrow for a finite field."], "structure_from_the_learned_potential": {"cubic_cell_side_angstrom": 14.453, "positions_angstrom": {"Ge": [[11.872, 4.637, 0.871], [5.116, 2.238, 12.715], [1.23, 9.274, 11.909], [13.679, 1.489, 2.23], [8.083, 3.513, 2.594], [6.982, 11.791, 6.501], [2.371, 11.026, 3.577], [8.58, 8.131, 5.827], [1.72, 4.803, 2.351], [3.689, 13.345, 12.122], [5.193, 13.378, 4.401], [14.295, 4.946, 7.575], [4.278, 3.208, 5.148], [4.561, 7.993, 11.636], [12.337, 0.502, 6.694], [11.933, 13.372, 12.019], [5.835, 4.594, 1.924], [6.382, 1.047, 7.118], [8.044, 4.413, 13.331], [7.867, 5.891, 9.738], [6.458, 8.204, 13.46], [2.077, 1.92, 5.713], [8.25, 8.073, 8.304], [14.3, 7.117, 4.435], [8.696, 0.823, 8.062], [5.3, 5.651, 5.546], [12.589, 5.757, 3.19], [5.817, 10.614, 2.017], [10.926, 7.455, 5.516], [8.662, 11.925, 14.226], [13.377, 2.088, 12.403], [11.996, 12.139, 1.349], [3.449, 1.398, 9.289], [13.263, 11.092, 5.226], [1.315, 14.028, 5.149], [1.387, 1.349, 12.191], [4.963, 11.655, 13.422], [8.038, 7.227, 3.408], [9.627, 2.278, 10.192], [0.074, 5.647, 13.152], [11.361, 5.728, 11.431], [12.79, 10.998, 12.116], [10.203, 0.937, 0.33], [10.229, 11.365, 7.783], [4.922, 7.556, 7.325]], "Te": [[9.729, 13.284, 2.097], [3.033, 0.519, 14.086], [8.301, 12.77, 8.879], [13.215, 8.507, 6.467], [13.553, 8.983, 10.446], [7.853, 5.143, 5.684], [7.574, 1.903, 0.41], [12.721, 0.636, 10.215], [5.366, 5.137, 13.868], [11.249, 8.062, 2.994], [9.14, 5.633, 1.224], [2.991, 3.266, 11.234], [13.849, 4.476, 10.892], [1.472, 8.357, 2.872], [9.842, 0.607, 5.751], [2.841, 13.816, 3.054], [8.067, 9.473, 1.644], [3.748, 3.027, 2.353], [9.409, 13.868, 12.314], [13.161, 14.202, 14.272], [6.956, 10.614, 12.115], [14.049, 10.53, 2.509], [6.025, 13.059, 1.032], [11.248, 2.421, 2.572], [5.217, 6.89, 3.129], [7.171, 3.339, 10.899], [10.345, 4.607, 8.987], [11.453, 4.903, 5.399], [1.025, 2.445, 8.028], [12.552, 12.437, 7.903], [3.847, 9.773, 0.464], [5.181, 3.156, 7.997], [1.114, 6.545, 9.409], [0.541, 11.147, 13.546], [11.029, 10.333, 13.979], [3.3, 10.036, 10.501], [10.21, 9.383, 9.466], [2.346, 8.253, 7.356], [4.52, 13.575, 7.09], [8.598, 7.038, 12.068], [10.777, 3.461, 12.906], [6.305, 1.589, 4.534], [12.681, 7.158, 14.01], [4.957, 6.251, 9.672], [1.424, 11.525, 6.157], [0.315, 3.287, 4.186], [0.363, 3.572, 0.314], [2.291, 7.124, 13.112], [9.503, 10.785, 5.361], [5.676, 0.058, 10.929], [6.195, 9.817, 8.292], [1.552, 13.637, 10.607], [1.729, 5.786, 5.759], [5.039, 10.363, 4.48], [13.267, 13.999, 4.226]]}}, "structure_relaxed_by_dft": {"cubic_cell_side_angstrom": 14.558, "positions_angstrom": {"Ge": [[11.67, 4.74, 0.845], [5.289, 2.097, 12.79], [1.246, 9.332, 12.024], [13.787, 1.611, 2.361], [8.13, 3.613, 2.569], [6.848, 11.912, 6.492], [2.174, 11.191, 3.357], [8.772, 8.485, 5.759], [1.704, 4.812, 2.466], [3.744, 13.376, 12.21], [5.068, 13.622, 4.273], [14.391, 4.91, 7.672], [4.249, 3.299, 5.26], [4.626, 7.987, 11.78], [12.398, 0.499, 6.704], [12.042, 13.469, 12.12], [5.862, 4.691, 1.917], [6.418, 1.084, 7.145], [8.042, 4.625, 13.253], [7.906, 5.849, 9.481], [6.631, 8.328, 13.573], [2.086, 1.845, 5.867], [8.291, 8.188, 8.182], [14.451, 7.257, 4.531], [8.709, 0.855, 8.156], [5.474, 5.668, 5.637], [12.937, 5.795, 3.116], [5.884, 10.71, 2.119], [11.042, 7.532, 5.476], [8.733, 12.015, 14.369], [13.495, 1.987, 12.56], [12.059, 12.143, 1.311], [3.495, 1.368, 9.37], [13.186, 11.157, 5.234], [1.196, 14.076, 5.232], [1.43, 1.311, 12.26], [5.046, 11.695, 13.559], [8.199, 7.261, 3.544], [9.634, 2.23, 10.297], [0.016, 5.685, 13.4], [11.394, 5.666, 11.451], [12.891, 11.074, 12.266], [10.287, 0.864, 0.453], [10.276, 11.517, 7.721], [4.925, 7.602, 7.449]], "Te": [[9.828, 13.313, 2.174], [3.046, 0.424, 14.17], [8.339, 12.842, 8.912], [13.252, 8.638, 6.555], [13.631, 9.088, 10.592], [8.053, 5.233, 5.694], [7.756, 1.943, 0.492], [12.91, 0.606, 10.316], [5.372, 5.119, 13.933], [11.436, 8.075, 2.932], [9.065, 5.761, 1.056], [3.116, 3.192, 11.356], [13.953, 4.474, 11.135], [1.613, 8.454, 2.988], [9.868, 0.54, 5.836], [2.647, 14.122, 3.076], [8.152, 9.574, 1.735], [3.812, 3.082, 2.443], [9.508, 13.947, 12.485], [13.255, 14.261, 14.409], [7.103, 10.68, 12.254], [14.007, 10.535, 2.449], [6.023, 13.15, 1.091], [11.286, 2.448, 2.573], [5.394, 6.996, 3.221], [7.187, 3.343, 10.959], [10.532, 4.452, 9.034], [11.579, 4.982, 5.305], [1.027, 2.444, 8.224], [12.649, 12.525, 7.92], [4.035, 9.737, 0.467], [5.229, 3.17, 8.102], [1.033, 6.466, 9.584], [0.6, 11.29, 13.602], [11.028, 10.373, 14.049], [3.336, 10.03, 10.591], [10.319, 9.441, 9.284], [2.317, 8.245, 7.555], [4.59, 13.658, 7.055], [8.611, 7.077, 11.902], [10.821, 3.473, 13.042], [6.316, 1.702, 4.575], [12.707, 7.242, 14.093], [5.021, 6.289, 9.779], [1.338, 11.478, 5.965], [0.329, 3.308, 4.364], [0.527, 3.576, 0.332], [2.235, 7.169, 13.248], [9.68, 10.989, 5.224], [5.728, 14.534, 10.979], [6.187, 9.906, 8.318], [1.613, 13.695, 10.678], [1.762, 5.889, 5.967], [4.88, 10.586, 4.522], [13.273, 14.099, 4.241]]}}, "run_times": ["melt and quench on a learned NEP in LAMMPS, and an anneal on PET-MAD-S 1.6, 6 runs (100 atoms): 1,172 to 1,862 s each on 4 vCPUs (AMD EPYC).", "r²SCAN+rVV10 relaxation in VASP, 6 runs (100 atoms): 394 to 1,189 s each on 16 vCPUs (AMD EPYC, Intel Xeon).", "a step, with no result, 4 runs: 51 to 94 s each on 16 vCPUs (AMD EPYC, Intel Xeon).", "r²SCAN+rVV10 elastic constants in VASP, 6 runs (100 atoms): 526 to 1,320 s each on 16 vCPUs (AMD EPYC, Intel Xeon).", "HSE06 levels in VASP, 4 runs (100 atoms): 149 to 230 s each on 16 vCPUs (AMD EPYC, Intel Xeon).", "r²SCAN optical spectrum in VASP, 4 runs (100 atoms): 399 to 765 s each on 16 vCPUs (AMD EPYC, Intel Xeon)."]}